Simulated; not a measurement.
{"film": "RhSi", "face": "MnP-type RhSi(011)", "precursor": "RhH(PF3)4", "co_reactants": ["SiHCl3", "H2"], "about": "A calculated cycle of thermal atomic layer deposition (ALD), in growth on one face of the film itself, so it says nothing of nucleation on another material. Its values are calculated, and use a measurement only where they say so. The precursor and the process may never have been tried, and volatility wasn't calculated. * marks an adsorbed species, (g) a gas and (s) a solid. Formulas show which atoms are joined, and no multiple bonds.", "caveat": "In rev-vdW-DF2's tests of this slab with Cl, CO and an adatom, a finer k-mesh than the energies' moved an energy of adsorption by up to 0.02 eV (1.2%), and more held layers by 0.05 eV (3.8%), where the percentages are of those energies' mean size. The film is taken to be this form of the crystal, though it may grow in another, or be amorphous.", "series": ["Thermal ALD on MnP-type RhSi(011) with SiHCl3 and then H2, in which the metal's precursor changes", "Thermal ALD on MnP-type RhSi(011) from RhH(PF3)4, in which the co-reactant changes", "Thermal ALD from RhH(PF3)4 and SiHCl3 and then H2, in which the film or its face changes"], "conditions": "RhH(PF3)4 at 10 Pa for 2 s, then SiHCl3 at 100 Pa for 10 s, then H2 at 100 Pa for 10 s, each followed by 5 s in vacuum.", "method": {"slab": "The slab was cut from the crystal at rev-vdW-DF2's lattice (a = 5.570, b = 3.107, c = 6.393 Å), and is 7.0 Å thick, with its lowest 50% of atoms held and Si outermost. In rev-vdW-DF2 it had the lowest surface energy of 38 endings of 9 low-index faces that aren't polar, each in its smallest cell, at chemical potentials midway between those of the film's equilibria with its two neighbouring solids.", "dft": "Plane-wave PAW DFT in our DFT code. Each adsorbed fragment and each step was calculated alone on a slab about 11 to 14 Å wide. Learned potentials proposed poses and paths, and rev-vdW-DF2 gave the structures and the adsorbates' harmonic vibrations. r²SCAN+rVV10, optB88-vdW and RPBE are single points on those. optB88-vdW is close kin to rev-vdW-DF2, so their agreement shows little. RPBE has no dispersion, and can leave a molecule unbound on those structures, which acts as a false barrier to its landing, so its kinetics means little for bulky precursors.", "network": "The steps were listed by rule: the loss of each ligand, the scissions of small fragments, chosen transfers of H and of ligands, and the ways to volatile products. A step outside that list may be faster. A metal complex or silane that any of our cycles doses is taken only in the pose in which it lands, even where a step makes it on the face. Some have a form that is lower by 0.2 to about 2 eV, so such a step can be far too slow.", "rates": "Harmonic transition-state theory, on the adsorbates' own modes less a saddle's lowest, with those under 50 cm⁻¹ raised to that, and ideal gases with their full entropy. There's no tunnelling, and equivalent paths count once. Diffusion and a molecule's landing in its adsorbed state are assumed to have no barrier. An atom joins or leaves a solid, with no barrier, as a bare adatom. On a flat face a lone one usually lies well above the solid, so the last ligand may leave more easily at a real step or island. A metal atom can also do so with one of the face's O, as at a kink, and in a further run with one halogen. Either can give etching, which may or may not be real. Where DFT's layers of a compound film's own elements, or of Al or Zn, gather into islands, atoms also pass straight between those and the solids, which can speed etching as well as growth, though a step's values are a lone adatom's. Other atoms first have to leave theirs.", "simulation": "Our own mean-field rate equations, with 15 sites a nm² and nothing fitted to measurements, ran from the clean face for up to 100 cycles. Residues can go on building up for thousands, so even a growth that isn't marked as still changing may later fall, or stop. By-products never return, one with a metal, Si or B but no C or H leaves no faster than its vapour pressure in that functional allows (where it isn't also a reactant, and the calculated solids and 100 Pa of O2 can make it up; RPBE's is often many powers of ten above the others', and can give false etching), and the face keeps its structure. In a cycle, residues stay on top and block the face, and a solid that their chemical potentials favour is only noted. The precursor was also run by itself, on the steps that all its cycles on this face share, and once more with its metal's carbides, nitrides, oxides and phosphides free to grow and one atomic layer of the film within reach. Any carbon of its own can also become graphite, with no barrier, in a third such run, and in no other. In those three its own O, and its N except on a nitride, are crowded as its other fragments are. No other solid has a surface of its own, so the model can miss the growth of an oxide that ends a real window. The cycles ended sooner only where they repeated exactly, or were very slow to integrate. Any others are marked as still changing if their deposit varied by over 5% plus 0.005 atoms a nm² in the last 30, unless they swing. A swing's mean can depend on the time steps. The metal and each calculated compound of the film's two elements can grow, with no barrier to nucleation or to mixing, though a bare metal atom reaches a compound only through its pure solid, and one atomic layer of the earlier film can react in each cycle, or in the whole of a reactant's run by itself. Many windows rest on that depth. Si or B that nothing takes up stays adsorbed, so its dose limits itself by assumption. Bare foreign adatoms that are under 1e-20 a site name no solid, unless the face also holds islands of them, or bare carbon chains. A gas whose solids weren't calculated is assumed to have another halide's vapour pressure: RhCl3 takes RhI3's. In rev-vdW-DF2 at 300 °C, 37 pairs of one metal's like chlorides, bromides and iodides, of which at least one was under 100 Pa, differed by a mean 0.8 powers of ten (6% of the free energy of vaporisation), and Mo's and Rh's fluorides by up to 4.", "crowding": "A fragment's binding weakens as in DFT's layers of it, or of one with the same two or more atoms other than H, and steeply beyond the densest, which a small cell can make too sharp for a large ligand. Any other, and NH3, is raised by the layer's spreading pressure times its van der Waals footprint, and if it's volatile by at most its binding. Any attraction in DFT's layers is left out, unless single atoms gather into islands. A gas with a calculated vapour pressure counts as volatile above 1e-4 Pa, a sharp switch that can itself start or stop the growth. Only this cycle's own layers lend their curves, so another cycle on this face may crowd the same fragment differently. A molecule that may lie on top of the layer takes almost no room, so one that evaporates slowly can pile up past a layer. A metal complex's saddle is raised as its reactants are, and any other by the mean of its two sides. There are no hydrogen bonds between unlike species, so NH3 and H2O are hindered too much. In 5678 of our rev-vdW-DF2 calculations of a fragment or a saddle in a layer of another, made after this rule was chosen, the mean rise was 0.52 eV, and 0.80 eV by this rule, whose mean error was 0.50 eV (77% of the rises' mean size). 40% of those layers were of O, CO, Cl or F, and 75% on pure metals. A full layer can jam, since a step's products need their whole size in it, which can give a false lack of growth. Growth can be very sensitive to those sizes: making one residue 7% smaller cut one cycle's a hundredfold, and giving fragments that differ only in H their own sizes, in place of one, moved some onsets by over 200 K, in several functionals alike. The model also assumes that H crowds only H, that bare metal atoms crowd only each other, that a co-reactant's own O, N, halogen, Si, B, Al or Zn species crowd only each other (but for O beside a halide or oxide precursor), and that all the rest crowd each other. In DFT's layers those groups do crowd each other. The assumption stands in for a real layer's defects and for reactions on top of it, so the groups' amounts can add up to more than a real face holds. One further run has a single group."}, "checks_against_measurements": ["This model missed our pass mark against published processes (70% of each outcome right, and temperatures within 50 K, better than guessing their median and 75% in order). So did an earlier version, whose cases guided its changes. It ran at its own doses, on flat faces, and is fitted to no case, but wasn't built blind to any. Growth counted, self-limited or not, at any temperature that the paper tried, unless one foreign solid stayed favoured. The figures are rev-vdW-DF2's. Its new cases are too few for a pass. Of 6 processes that grew the metal, it grew it in 3, but all of those are just old cases with one more dose. In 6 that grew an oxide or a nitride, it grew no metal, but nothing else either. For 7 precursors, its temperatures of decomposition were a mean 219 K from the published ones (42% of the absolute temperature; +162 K with its sign), or 120 K (23%; +40 K) if their carbon can become graphite, against 85 K for guessing their median. Many of the published ones are only upper bounds, and one is disputed. On the old cases, which are no test of the changes, it grew the metal in 19 of the 24 that did (RPBE in 4, and rev-vdW-DF2 in 2 if every adsorbate crowds every other), and wrongly in 3 of the 11 that didn't. It was off by 78 K (16%; +58 K) in 18 lowest reported temperatures of growth, against 47 K for guessing, and by 267 K (50%; +255 K) in 8 of decomposition, or 126 K (24%; +37 K) with graphite, against 86 K. Temperatures outside 50 to 650 °C count as those ends, and without graphite 9 of the 15 precursors didn't decompose below 650 °C. Most of the processes that grew the metal burn the ligands of Ru, Rh or Ir, and none confirms the model's growth from a chloride, or of a silicide or an aluminide.", "Against the tabulated enthalpies of 26 whole reactions of 12 precursors (halides, carbonyls and RuO₄), for each molecule of precursor, the mean absolute error was 1.57 eV (47% of the mean size) in rev-vdW-DF2, 1.59 (47%) in r²SCAN+rVV10, 1.94 (57%) in optB88-vdW and 1.76 (52%) in RPBE. Every one was too far uphill in every method, so the methods' spread doesn't show this error. VASP repeated three of them in all but RPBE, and was a further 0.05 to 0.36 eV uphill (2% to 13% of the error). In rev-vdW-DF2, 93 differences between them of over 0.3 eV (5.1 on average) were 15% off, and 95% had the right sign. So rev-vdW-DF2 missed our pass mark (0.5 eV and 15%). For 3 that burn two precursors' ligands, the mean absolute error was 5.53 eV (8.9% of the mean size) in rev-vdW-DF2, 4.46 (7.1%) in r²SCAN+rVV10, 5.67 (9.1%) in optB88-vdW and 4.88 (7.8%) in RPBE. So rev-vdW-DF2 missed our pass mark (the same).", "Against 15 barriers of small molecules on Ru, Rh, Ir and NiAl, derived from measurements (three are those of functionals that match molecular beams, one of them RPBE), the mean absolute error was 0.41 eV (46% of the mean size) in rev-vdW-DF2, 0.50 (55%) in r²SCAN+rVV10, 0.35 (39%) in optB88-vdW and 0.16 (18%) in RPBE. On average rev-vdW-DF2 put the 7 from the gas 0.56 eV (77%) too low, the 5 splittings on the surface 0.29 eV (31%) too low and the 3 recombinations 0.28 eV (22%) too high. In rev-vdW-DF2, 29 differences between them of over 0.2 eV (0.87 on average) were 58% off, and 86% had the right sign. So rev-vdW-DF2 missed our pass mark (0.2 eV and 25%, with differences under 50% off and 85% right in sign). RPBE met it. Trends between faces are barely tested. No measured case had a halogen, a precursor or a large ligand, or was on Mo or a silicide.", "Against 9 binding energies of H, O and small molecules on Ru, Rh and Ir, derived from measurements, the mean absolute error was 0.33 eV (29% of the mean size) in rev-vdW-DF2, 0.49 (43%) in r²SCAN+rVV10, 0.33 (29%) in optB88-vdW and 0.29 (25%) in RPBE. In rev-vdW-DF2, all of them were too strong. RPBE's error is mostly that of NH₃ and two alkanes, which it binds too weakly or not at all. In rev-vdW-DF2, 7 differences between them of over 0.2 eV (0.61 on average) were 25% off, and 100% had the right sign. So rev-vdW-DF2 missed our pass mark (0.2 eV and 25%, with differences under 50% off and 85% right in sign). Trends between faces are barely tested. No measured case had a halogen, a precursor or a large ligand, or was on Mo or a compound."], "this_network": {"fragments": 62, "steps": {"with a saddle": 69, "with no saddle on their lowest proposed path": 7, "with an estimated top": 4, "dropped, since a fragment of theirs falls apart by itself": 2}, "layers": 11}, "how_steps_are_given": "Each functional's list is the reaction energy and the barrier (electronic, in eV), and log10 of the rate constant per second at 200, 300 and 400 °C. All are for the bare face, and count from reactants that lie apart, so crowding changes them. A rate is the constant times each reactant's coverage, and a landing's is for one site at its dose's pressure. The bonds and the prefactor are rev-vdW-DF2's, and the prefactor goes with the electronic barrier at 300 °C. The lists of fastest steps rank only scissions, chosen transfers and desorption, and not additions or most other reverse steps, which may be faster.", "cycle": {"simulation": "rev-vdW-DF2's at 400 °C", "outcome": "no growth of RhSi, with solid Rh2P favoured", "route": "A closed route for one unit of film, which doesn't run at any useful rate. It's pieced together from the commonest steps in any of that simulation's cycles, with a preference for taking up a co-reactant and for ordinary by-products.", "net": {"reaction": "RhH(PF3)4(g) + SiHCl3(g) + 1/2 H2(g) → RhSi(s) + 4 PF3(g) + 3 HCl(g)", "electronic energy, and free energy at 200, 300 and 400 °C with each gas at 1 bar, in eV": {"rev-vdW-DF2": [2.51, -0.96, -1.62, -2.28], "r²SCAN+rVV10": [3.44, -0.03, -0.69, -1.35], "optB88-vdW": [2.71, -0.76, -1.42, -2.08], "RPBE": [2.1, -1.37, -2.04, -2.69]}, "agreement": "The functionals agree on the sign at 300 °C, where they differ by up to 1.35 eV, or 94% of its mean size.", "by_other_methods": {"about": "Enthalpy at 298 K, partly from measurement. The gases and the solid's free atoms are in each method, in Gaussians, with rev-vdW-DF2's vibrations. The atoms condense by their elements' measured enthalpies of sublimation (CRC Handbook, 2000), and a compound forms from its elements in rev-vdW-DF2. It has no spin–orbit coupling, whose lowering of a heavy atom would put deposition further downhill. No rate or simulation uses it. Against the tabulated enthalpies of 12 reductions of gaseous halides and oxides by H₂, the mean absolute error was 0.46 eV (20% of the mean size) in ωB97M-V, 0.55 (23%) in ωB97M(2) and 0.35 (15%) in CCSD(T). So ωB97M-V missed our pass mark (0.5 eV and 15%). On the 26 reactions by which the slabs' methods were checked, the mean absolute error was 0.72 eV (21% of the mean size) in ωB97M-V, 0.85 (25%) in ωB97M(2) and 0.32 (9.4%) in CCSD(T). On the 3 that burn ligands, the mean absolute error was 1.68 eV (2.7% of the mean size) in ωB97M-V, 1.68 (2.7%) in ωB97M(2) and 0.32 (2.1%) in CCSD(T) (on the 1 that gave a value). No scored case had Rh or Ir.", "enthalpy_at_25_°C_eV": {"CCSD(T)": 2.4, "ωB97M-V": 2.17, "ωB97M(2)": 2.72}}}, "doses": [{"dose": "RhH(PF3)4", "sum": "3/2 RhSi(s) + RhH(PF3)4(g) → 1/2 Rh5Si3(s) + 4 PF3(g) + 1/2 H2(g)", "steps": [{"step": "RhH(PF3)4(g) → RhH(PF3)4*", "rev-vdW-DF2": [-0.63, 0.0, 3.6, 3.5, 3.5], "r²SCAN+rVV10": [-0.79, 0.0, 3.6, 3.5, 3.5], "optB88-vdW": [-0.86, 0.0, 3.6, 3.5, 3.5], "RPBE": [0.37, 0.37, -5.3, -4.5, -3.8]}, {"step": "RhH(PF3)4* → Rh(PF3)4* + H*", "rev-vdW-DF2": [-0.92, 0.31, 9.7, 10.2, 10.5], "r²SCAN+rVV10": [-1.16, 0.24, 10.5, 10.8, 11.1], "optB88-vdW": [-0.87, 0.33, 9.5, 10.0, 10.4], "RPBE": [0.35, 0.78, 4.7, 6.1, 7.0], "bonds_at_the_saddle": "Rh–H 2.00 Å", "log10_prefactor": 12.9}, {"step": "Rh(PF3)4* → Rh(PF3)3* + PF3*", "note": "Its lowest proposed path had no saddle. Any further barrier is the height of a pose on that path over the lowest one.", "rev-vdW-DF2": [-1.72, 0.08, 11.7, 11.9, 12.0], "r²SCAN+rVV10": [-1.82, 0.05, 12.0, 12.1, 12.2], "optB88-vdW": [-1.67, 0.08, 11.7, 11.9, 12.0], "RPBE": [-2.32, 0.0, 12.7, 12.7, 12.7], "log10_prefactor": 12.5}, {"step": "Rh(PF3)3* → Rh(PF3)2* + PF3*", "rev-vdW-DF2": [-0.4, 0.69, 5.0, 6.3, 7.2], "r²SCAN+rVV10": [-0.34, 0.75, 4.3, 5.7, 6.7], "optB88-vdW": [-0.36, 0.7, 4.9, 6.2, 7.1], "RPBE": [-0.13, 0.87, 3.1, 4.7, 5.8], "bonds_at_the_saddle": "Rh–P 3.50 Å", "log10_prefactor": 12.3}, {"step": "Rh(PF3)2* → Rh(PF3)* + PF3*", "rev-vdW-DF2": [0.59, 1.4, -1.9, 0.7, 2.5], "r²SCAN+rVV10": [0.71, 1.55, -3.5, -0.7, 1.3], "optB88-vdW": [0.56, 1.37, -1.6, 0.9, 2.7], "RPBE": [0.5, 1.44, -2.4, 0.3, 2.1], "bonds_at_the_saddle": "Rh–P 3.66 Å", "log10_prefactor": 13.0}, {"step": "Rh(PF3)* → Rh* + PF3*", "rev-vdW-DF2": [0.69, 1.48, -3.2, -0.5, 1.4], "r²SCAN+rVV10": [0.76, 1.59, -4.4, -1.4, 0.6], "optB88-vdW": [0.68, 1.47, -3.1, -0.4, 1.5], "RPBE": [0.75, 1.65, -5.0, -2.0, 0.2], "bonds_at_the_saddle": "Rh–P 3.70 Å", "log10_prefactor": 12.5}, {"step": "PF3* → PF3(g)", "times": "4", "rev-vdW-DF2": [1.17, 1.17, 4.9, 6.8, 8.2], "r²SCAN+rVV10": [1.45, 1.45, 1.9, 4.4, 6.1], "optB88-vdW": [1.17, 1.17, 4.9, 6.8, 8.2], "RPBE": [0.59, 0.59, 11.2, 12.0, 12.6], "log10_prefactor": 17.2}, {"step": "2 H* → H2*", "times": "1/2", "note": "Its top is the highest of several saddles.", "rev-vdW-DF2": [0.52, 0.73, 6.4, 7.7, 8.5], "r²SCAN+rVV10": [0.69, 0.84, 5.3, 6.7, 7.7], "optB88-vdW": [0.55, 0.88, 4.9, 6.4, 7.5], "RPBE": [0.46, 0.84, 5.3, 6.7, 7.7], "bonds_at_the_saddle": "H–H 1.30 Å", "log10_prefactor": 14.1}, {"step": "H2* → H2(g)", "times": "1/2", "rev-vdW-DF2": [0.05, 0.05, 11.7, 11.7, 11.6], "r²SCAN+rVV10": [0.05, 0.05, 11.7, 11.7, 11.6], "optB88-vdW": [0.07, 0.07, 11.6, 11.5, 11.5], "RPBE": [-0.01, 0.0, 12.4, 12.3, 12.1], "log10_prefactor": 12.2}, {"step": "Rh* → Rh(s)", "reaction_energy_eV": {"rev-vdW-DF2": -0.7, "r²SCAN+rVV10": -0.77, "optB88-vdW": -0.65, "RPBE": -0.54}}, {"step": "5/2 RhSi(s) → 1/2 Rh5Si3(s) + Si*", "times": "3/5", "reaction_energy_eV": {"rev-vdW-DF2": 0.69, "r²SCAN+rVV10": 0.85, "optB88-vdW": 0.67, "RPBE": 0.67}}, {"step": "5/3 Rh(s) + Si* → 1/3 Rh5Si3(s)", "times": "3/5", "reaction_energy_eV": {"rev-vdW-DF2": -1.57, "r²SCAN+rVV10": -1.8, "optB88-vdW": -1.47, "RPBE": -1.59}}]}, {"dose": "SiHCl3", "sum": "1/2 Rh5Si3(s) + SiHCl3(g) → 5/2 RhSi(s) + HCl(g) + 2 Cl*", "steps": [{"step": "SiHCl3(g) → SiHCl3*", "rev-vdW-DF2": [-0.49, 0.0, 4.8, 4.8, 4.8], "r²SCAN+rVV10": [-0.55, 0.0, 4.8, 4.8, 4.8], "optB88-vdW": [-0.58, 0.0, 4.8, 4.8, 4.8], "RPBE": [0.23, 0.23, -1.0, -0.4, 0.1]}, {"step": "SiHCl3* → SiCl3* + H*", "rev-vdW-DF2": [-0.98, 0.04, 11.8, 11.8, 11.9], "r²SCAN+rVV10": [-1.07, 0.04, 11.7, 11.8, 11.8], "optB88-vdW": [-0.94, 0.08, 11.4, 11.5, 11.6], "RPBE": [-0.59, 0.14, 10.7, 10.9, 11.1], "bonds_at_the_saddle": "Si–H 1.56 Å", "log10_prefactor": 12.2}, {"step": "SiCl3* → SiCl2* + Cl*", "note": "Its lowest proposed path had no saddle. Any further barrier is the height of a pose on that path over the lowest one.", "rev-vdW-DF2": [-0.65, 0.0, 13.0, 13.1, 13.1], "r²SCAN+rVV10": [-0.69, 0.0, 13.0, 13.1, 13.0], "optB88-vdW": [-0.64, 0.0, 13.0, 13.0, 12.9], "RPBE": [-0.79, 0.0, 13.0, 13.1, 13.1], "log10_prefactor": 13.1}, {"step": "SiCl2* → SiCl* + Cl*", "rev-vdW-DF2": [-0.04, 0.29, 9.8, 10.4, 10.7], "r²SCAN+rVV10": [-0.01, 0.32, 9.5, 10.1, 10.5], "optB88-vdW": [-0.05, 0.3, 9.7, 10.3, 10.7], "RPBE": [-0.3, 0.22, 10.6, 11.0, 11.2], "bonds_at_the_saddle": "Si–Cl 3.46 Å", "log10_prefactor": 12.9}, {"step": "SiCl* → Cl* + Si*", "rev-vdW-DF2": [-0.34, 0.39, 8.2, 8.9, 9.4], "r²SCAN+rVV10": [-0.35, 0.46, 7.4, 8.3, 8.9], "optB88-vdW": [-0.38, 0.4, 8.0, 8.7, 9.3], "RPBE": [-0.28, 0.49, 7.1, 8.0, 8.6], "bonds_at_the_saddle": "Si–Cl 2.31 Å", "log10_prefactor": 12.3}, {"step": "1/2 Rh5Si3(s) + Si* → 5/2 RhSi(s)", "reaction_energy_eV": {"rev-vdW-DF2": -0.69, "r²SCAN+rVV10": -0.85, "optB88-vdW": -0.67, "RPBE": -0.67}}, {"step": "Cl* + H* → HCl*", "rev-vdW-DF2": [1.31, 1.39, -1.0, 1.5, 3.3], "r²SCAN+rVV10": [1.46, 1.57, -2.9, -0.1, 1.9], "optB88-vdW": [1.38, 1.49, -2.1, 0.6, 2.5], "RPBE": [1.33, 1.46, -1.7, 0.9, 2.8], "bonds_at_the_saddle": "Cl–H 1.41 Å", "log10_prefactor": 13.8}, {"step": "HCl* → HCl(g)", "rev-vdW-DF2": [0.34, 0.34, 10.8, 11.3, 11.7], "r²SCAN+rVV10": [0.37, 0.37, 10.4, 11.0, 11.4], "optB88-vdW": [0.37, 0.37, 10.4, 11.0, 11.4], "RPBE": [-0.01, 0.0, 13.0, 13.1, 13.1], "log10_prefactor": 14.3}]}, {"dose": "H2", "sum": "H2(g) + 2 Cl* → 2 HCl(g)", "steps": [{"step": "H2(g) → H2*", "rev-vdW-DF2": [-0.05, 0.0, 5.8, 5.7, 5.7], "r²SCAN+rVV10": [-0.05, 0.0, 5.8, 5.7, 5.7], "optB88-vdW": [-0.07, 0.0, 5.8, 5.7, 5.7], "RPBE": [0.01, 0.01, 5.8, 5.7, 5.7]}, {"step": "H2* → 2 H*", "note": "Its top is the highest of several saddles.", "rev-vdW-DF2": [-0.52, 0.21, 8.6, 8.8, 9.0], "r²SCAN+rVV10": [-0.69, 0.15, 9.3, 9.4, 9.5], "optB88-vdW": [-0.55, 0.32, 7.4, 7.8, 8.1], "RPBE": [-0.46, 0.39, 6.7, 7.3, 7.7], "bonds_at_the_saddle": "H–H 1.30 Å", "log10_prefactor": 10.7}, {"step": "Cl* + H* → HCl*", "times": "2", "values": "as above"}, {"step": "HCl* → HCl(g)", "times": "2", "values": "as above"}]}]}, "competing_reactions": {"fastest_steps_of_each_reactant_and_ligand": {"RhH(PF3)4*": [{"step": "RhH(PF3)4* → RhH(PF3)4(g)", "rev-vdW-DF2": [0.63, 0.63, 11.2, 12.3, 13.0], "r²SCAN+rVV10": [0.79, 0.79, 9.6, 10.9, 11.8], "optB88-vdW": [0.86, 0.86, 8.8, 10.3, 11.3], "RPBE": [-0.37, 0.0, 13.0, 13.1, 13.1], "log10_prefactor": 17.8}, {"step": "RhH(PF3)4* → Rh(PF3)4* + H*", "values": "as above"}, {"step": "RhH(PF3)4* + H* → Rh(PF3)4* + H2*", "rev-vdW-DF2": [-0.4, 0.53, 6.8, 7.7, 8.3], "r²SCAN+rVV10": [-0.47, 0.45, 7.6, 8.4, 8.9], "optB88-vdW": [-0.32, 0.56, 6.5, 7.4, 8.1], "RPBE": [0.8, 1.11, 0.7, 2.6, 4.0], "bonds_at_the_saddle": "Rh–H 1.93 Å, H–H 0.98 Å", "log10_prefactor": 12.4}], "SiHCl3*": [{"step": "SiHCl3* → SiHCl3(g)", "rev-vdW-DF2": [0.49, 0.49, 11.1, 11.9, 12.4], "r²SCAN+rVV10": [0.55, 0.55, 10.5, 11.4, 11.9], "optB88-vdW": [0.58, 0.58, 10.2, 11.1, 11.7], "RPBE": [-0.23, 0.0, 13.0, 13.1, 13.1], "log10_prefactor": 16.2}, {"step": "SiHCl3* → SiCl3* + H*", "values": "as above"}, {"step": "SiHCl3* → SiHCl2* + Cl*", "note": "Its top isn't a converged saddle, but is held where a learned potential's was.", "rev-vdW-DF2": [-1.49, 0.16, 10.7, 11.0, 11.2], "r²SCAN+rVV10": [-1.59, 0.19, 10.4, 10.7, 10.9], "optB88-vdW": [-1.37, 0.19, 10.4, 10.7, 10.9], "RPBE": [-1.2, 0.28, 9.4, 9.9, 10.3], "log10_prefactor": 12.3}], "H2*": [{"step": "H2* → H2(g)", "values": "as above"}, {"step": "H2* → 2 H*", "values": "as above"}], "PF3*": [{"step": "PF3* → PF2* + F*", "rev-vdW-DF2": [-0.85, 0.46, 7.5, 8.4, 8.9], "r²SCAN+rVV10": [-0.85, 0.55, 6.6, 7.6, 8.3], "optB88-vdW": [-0.88, 0.49, 7.3, 8.1, 8.8], "RPBE": [-0.83, 0.61, 5.9, 7.0, 7.8], "bonds_at_the_saddle": "P–F 1.81 Å", "log10_prefactor": 12.4}, {"step": "PF3* → PF3(g)", "values": "as above"}]}, "the_precursor_alone": {"about": "One dose and purge of the precursor on the clean face at 400 °C, in rev-vdW-DF2's simulation.", "gases_given_off_less_taken_up_per_nm2": {"PF3(g)": 1.6, "RhH(PF3)4(g)": -0.62, "H2(g)": 0.31}, "left_on_each_nm2": {"F*": 2.5, "P*": 0.83}, "one_of_its_routes": "3/2 RhSi(s) + RhH(PF3)4(g) → 1/2 Rh5Si3(s) + 4 PF3(g) + 1/2 H2(g)", "steps": [{"step": "RhH(PF3)4(g) → RhH(PF3)4*", "values": "as above"}, {"step": "RhH(PF3)4* → Rh(PF3)4* + H*", "values": "as above"}, {"step": "Rh(PF3)4* → Rh(PF3)3* + PF3*", "values": "as above"}, {"step": "Rh(PF3)3* → Rh(PF3)2* + PF3*", "values": "as above"}, {"step": "Rh(PF3)2* → Rh(PF3)* + PF3*", "values": "as above"}, {"step": "Rh(PF3)* → Rh* + PF3*", "values": "as above"}, {"step": "PF3* → PF3(g)", "times": "4", "values": "as above"}, {"step": "2 H* → H2*", "times": "1/2", "values": "as above"}, {"step": "H2* → H2(g)", "times": "1/2", "values": "as above"}, {"step": "Rh* → Rh(s)", "values": "as above"}, {"step": "5/2 RhSi(s) → 1/2 Rh5Si3(s) + Si*", "times": "3/5", "values": "as above"}, {"step": "3/4 Rh(s) + Si* → 1/4 Rh3Si4(s)", "times": "4/3", "reaction_energy_eV": {"rev-vdW-DF2": -0.84, "r²SCAN+rVV10": -1.01, "optB88-vdW": -0.78, "RPBE": -0.84}}, {"step": "5/11 Rh3Si4(s) → 3/11 Rh5Si3(s) + Si*", "times": "11/15", "reaction_energy_eV": {"rev-vdW-DF2": 0.23, "r²SCAN+rVV10": 0.37, "optB88-vdW": 0.22, "RPBE": 0.23}}]}, "by_thermodynamics": {"about": "Each reactant's most favourable overall reaction by itself or with the film, whatever its rate, among the calculated solids and this network's gases, by rev-vdW-DF2's free energy at 300 °C.", "RhH(PF3)4": {"reaction": "3 RhSi(s) + RhH(PF3)4(g) → 4/3 Rh2P(s) + 4/3 RhP2(s) + 3 SiF4(g) + 1/2 H2(g)", "electronic energy, and free energy at 200, 300 and 400 °C with each gas at 1 bar, in eV": {"rev-vdW-DF2": [-9.03, -10.51, -10.79, -11.06], "r²SCAN+rVV10": [-9.44, -10.93, -11.2, -11.48], "optB88-vdW": [-9.39, -10.87, -11.15, -11.43], "RPBE": [-8.4, -9.88, -10.16, -10.43]}, "agreement": "The functionals agree on the sign at 300 °C, where they differ by up to 1.04 eV, or 10% of its mean size."}, "SiHCl3": {"reaction": "3/4 RhSi(s) + SiHCl3(g) → 1/4 Rh3Si4(s) + 3/4 SiCl4(g) + 1/2 H2(g)", "electronic energy, and free energy at 200, 300 and 400 °C with each gas at 1 bar, in eV": {"rev-vdW-DF2": [-0.01, -0.08, -0.09, -0.1], "r²SCAN+rVV10": [-0.02, -0.09, -0.1, -0.11], "optB88-vdW": [0.02, -0.05, -0.06, -0.07], "RPBE": [0.06, -0.01, -0.02, -0.03]}, "agreement": "The functionals agree on the sign at 300 °C, where they differ by up to 0.08 eV."}, "H2": "none"}, "decomposition_in_the_gas": {"method": "Single points in Gaussian bases in our DFT code, on PBE0-D3(BJ) structures, for the single steps that a search with the learned potential OrbMol-v2 found likeliest. Saddles have transition-state theory's rates, and bonds that break without one a ceiling, from rejoining at every collision. The rates are for 10 Pa of the vapour in 100 Pa of N2, and are forward ones alone, so less is lost where the products rejoin. Surfaces, chains and routes of several steps aren't counted, and can be far faster. Against 5 measured rates of silanes' and aluminium alkyls' eliminations at high pressure, the rates were off by a mean factor of 18.1 in ωB97M-V, 19.8 in PBE0-D3(BJ) and 86.0 in r²SCAN-D4. As free-energy barriers, in ωB97M-V, 8 differences between them of over 0.2 eV (0.68 on average) were 29% off, and 100% had the right sign. So ωB97M-V missed our pass mark (tenfold, with differences under 50% off and 85% right in sign). No transition metal's rate was checked, nor the slowing at low pressure. These rates aren't in the simulation.", "RhH(PF3)4": {"fastest_at_400_°C": "RhH(PF3)4 → RhH(PF3)3 + PF3", "log10 of a ceiling on the calculated channels' forward rate per second at 200, 300 and 400 °C": {"ωB97M-V": [5.9, 6.6, 6.8], "PBE0-D3(BJ)": [5.0, 6.5, 6.7], "r²SCAN-D4": [4.2, 6.3, 6.7], "ωB97M(2)": [4.5, 6.4, 6.7], "CCSD(T)": [5.4, 6.5, 6.7]}}, "SiHCl3": {"fastest_at_400_°C": "SiHCl3 → SiCl2 + HCl", "log10 of the calculated channels' forward rate per second at 200, 300 and 400 °C": {"ωB97M-V": [-18.0, -12.5, -8.6], "PBE0-D3(BJ)": [-16.2, -11.0, -7.4], "r²SCAN-D4": [-15.6, -10.5, -7.0], "ωB97M(2)": [-18.8, -13.1, -9.2], "CCSD(T)": [-18.4, -12.8, -8.9]}}, "H2": {"fastest_at_400_°C": "H2 → 2 H", "log10 of a ceiling on the calculated channels' forward rate per second at 200, 300 and 400 °C": {"ωB97M-V": [-39.8, -31.6, -25.8], "PBE0-D3(BJ)": [-38.0, -30.1, -24.5], "r²SCAN-D4": [-39.4, -31.3, -25.6], "ωB97M(2)": [-39.8, -31.6, -25.8], "CCSD(T)": [-40.2, -31.9, -26.1]}}}}, "simulated_growth": {"about": "Simulated every 25 °C. Growth is the metal's atoms a nm² in the last cycle, and counts from 0.15. It's unlimited, as in chemical vapour deposition, if it's over 30 or if a dose of the precursor by itself still deposits over a quarter as much after 200 to 1,900 s of it, on the shared steps, which lack any traps or routes that this cycle's add. That deposit may then still be changing, by tenfold or more. What one reactant deposits otherwise is named at about that share, and etching is a net loss of the metal. Such rates assume an endless supply of gas. Self-limited growth needn't be saturated, since the cycle may clear the residues that stop a reactant by itself. A window is where growth is self-limited, the metal's share of the deposit is within 9 at.% of the film's, the precursor doesn't go on depositing with its residues, and no foreign solid is named. One is named only if it's favoured at the end of every dose (in unlimited growth, of the precursor's), among the elements and the incomplete set of compounds, nearly all binary, that were calculated. The face also has to hold over one atom a nm² of each of its foreign elements, even if only in whole ligands, so a solid may be favoured within a window too. Of several, the one that gains most for each of its atoms is named, though another may be more stable. All four functionals put every checked deposition from a halide, a carbonyl or RuO4 too far uphill, by about half of its enthalpy's mean size, so a lack of growth, or etching, may be false even where they agree.", "doubt": "Any metal from the precursor by itself grows at this compound face's rates, though it would soon cover the face, so such growth may be false. ", "rev-vdW-DF2": {"outcomes": {"50 to 275 °C": "no growth of RhSi", "300 to 450 °C": "no growth of RhSi, with solid Rh2P favoured", "475 to 550 °C": "unlimited growth, off the film's composition, with solid Rh2P favoured", "575 to 650 °C": "unlimited growth, off the film's composition, with solid Rh2P favoured; the precursor by itself deposits more if its residues can form Rh2P"}, "°C": [100, 150, 200, 250, 300, 350, 400], "Rh in a cycle": [0, 0, 0.04, 0.067, 0.06, 0.093, 0.11], "Si in a cycle": [0, 0, 0.04, 0.067, 0.059, 0.088, 0.099], "Rh from the precursor alone": [0, 0, 0, 0.022, 0.019, 0.026, 0.026], "still_changing_in_the_last_cycle": "225 °C", "earlier_cycles_that_did_grow_where_the_last_doesn't,_if_ten_or_more": {"375 °C": 18, "400 °C": 24}, "at_400_°C_where_the_cycles_give_no_growth": {"left_on_each_nm2": {"P*": 2.6, "F*": 0.14}, "most_limiting_step": "RhH(PF3)4* → Rh(PF3)4* + H*, in the dose and purge of RhH(PF3)4. Its barrier on the bare face is 0.31 eV. Made ten times faster both ways, it raises the growth a few cycles later from 0.11 to 0.89, the most of 18 tried that pile up no residue. Over the last 20 of 200 more cycles the mean growth is 0.66 with that haste, and 0.11 without."}}, "r²SCAN+rVV10": {"outcomes": {"50 to 100 °C": "no growth of RhSi, with solid RhP2 favoured", "125 °C": "no growth of RhSi", "150 °C": "no growth of RhSi, with solid RhP2 favoured", "175 to 300 °C": "no growth of RhSi", "325 to 375 °C": "self-limited growth", "400 to 475 °C": "self-limited growth, with solid Rh2P favoured", "500 to 550 °C": "unlimited growth, with solid Rh2P favoured", "575 °C": "unlimited growth, with solid Rh2P favoured; the precursor by itself deposits more if its residues can form Rh2P", "600 to 650 °C": "unlimited growth, off the film's composition, with solid Rh2P favoured; the precursor by itself deposits more if its residues can form Rh2P"}, "°C": [100, 150, 200, 250, 300, 350, 400], "Rh in a cycle": [0, 0, 0, 0.076, 0.14, 0.18, 0.23], "Si in a cycle": [0, 0, 0, 0.078, 0.14, 0.19, 0.22], "Rh from the precursor alone": [0, 0, 0, 0.019, 0.029, 0.028, 0.032], "still_changing_in_the_last_cycle": "250 to 275 °C", "earlier_cycles_that_did_grow_where_the_last_doesn't,_if_ten_or_more": {"275 °C": 28, "300 °C": 53}, "at_300_°C_where_the_cycles_give_no_growth": {"left_on_each_nm2": {"P*": 6.8, "SiCl2*": 2.1, "Si*": 1.7, "Cl*": 1.2}, "most_limiting_step": "RhH(PF3)4* → Rh(PF3)4* + H*, in the dose and purge of RhH(PF3)4. Its barrier on the bare face is 0.24 eV. Made ten times faster both ways, it raises the growth a few cycles later from 0.14 to 0.55, the most of 27 tried that pile up no residue. Over the last 20 of 200 more cycles the mean growth is 0.39 with that haste, and 0.13 without."}}, "optB88-vdW": {"outcomes": {"50 to 175 °C": "no growth of RhSi", "200 to 225 °C": "no growth of RhSi, with solid RhP2 favoured", "250 to 275 °C": "no growth of RhSi, with solid Rh2P favoured", "300 to 375 °C": "self-limited growth, with solid Rh2P favoured", "400 to 425 °C": "self-limited growth, off the film's composition, with solid Rh2P favoured", "450 to 525 °C": "self-limited growth, off the film's composition, with solid Rh2P favoured; a dose converts or removes nearly all of the main solid within reach, so the amounts may depend on that assumed depth", "550 to 575 °C": "self-limited growth, off the film's composition, with solid Rh2P favoured", "600 to 650 °C": "self-limited growth, off the film's composition, with solid Rh2P favoured; the precursor by itself deposits more if its residues can form Rh2P"}, "°C": [100, 150, 200, 250, 300, 350, 400], "Rh in a cycle": [0, 0, 0.035, 0.077, 0.24, 0.78, 1.1], "Si in a cycle": [0, 0, 0.035, 0.075, 0.23, 0.68, 0.65], "Rh from the precursor alone": [0, 0, 0.0081, 0.024, 0.028, 0.021, 0.03], "earlier_cycles_that_did_grow_where_the_last_doesn't,_if_ten_or_more": {"225 °C": 11, "250 °C": 13, "275 °C": 12}, "at_275_°C_where_the_cycles_give_no_growth": {"left_on_each_nm2": {"Cl*": 4.4, "F*": 4.2, "P*": 1.5}, "most_limiting_step": "RhH(PF3)4* → Rh(PF3)4* + H*, in the dose and purge of RhH(PF3)4. Its barrier on the bare face is 0.33 eV. Made ten times faster both ways, it raises the growth a few cycles later from 0.12 to 0.26, the most of 18 tried that pile up no residue. Over the last 20 of 200 more cycles the mean growth is 0.25 with that haste, and 0.12 without."}}, "RPBE": {"outcomes": {"50 to 650 °C": "no growth of RhSi"}, "°C": [100, 150, 200, 250, 300, 350, 400], "Rh in a cycle": [0, 0, 0, 0, 0, 0, 0], "Si in a cycle": [0, 0, 0, 0, 0, 0, 0], "Rh from the precursor alone": [0, 0, 0, 0, 0, 0, 0], "at_400_°C_where_the_cycles_give_no_growth": {"left_on_each_nm2": {"Si*": 1.8}}}, "rev-vdW-DF2, if every adsorbate crowds every other": {"50 to 150 °C": "no growth of RhSi, with solid RhP2 favoured", "175 to 300 °C": "no growth of RhSi", "325 °C": "no growth of RhSi, with solid RhP2 favoured", "350 to 450 °C": "no growth of RhSi, with solid Rh2P favoured", "475 to 550 °C": "unlimited growth, with solid Rh2P favoured", "575 to 650 °C": "unlimited growth, off the film's composition, with solid Rh2P favoured; the precursor by itself deposits more if its residues can form Rh2P"}, "rev-vdW-DF2, if a metal atom can join or leave the film with one halogen, as at a kink": {"50 to 275 °C": "no growth of RhSi", "300 to 450 °C": "no growth of RhSi, with solid Rh2P favoured", "475 to 550 °C": "unlimited growth, off the film's composition, with solid Rh2P favoured", "575 to 650 °C": "unlimited growth, off the film's composition, with solid Rh2P favoured; the precursor by itself deposits more if its residues can form Rh2P"}}, "one_simulated_cycle": {"about": "Cycle 100 of rev-vdW-DF2's simulation at 400 °C, on each nm². Only the largest amounts are given.", "doses": [{"dose": "RhH(PF3)4", "gases_given_off_less_taken_up": {"PF3(g)": 0.43, "RhH(PF3)4(g)": -0.11, "H2(g)": 0.056}, "left_after_its_purge": {"P*": 2.6, "F*": 0.19}, "change_in_solids": {"RhSi(s)": -0.17, "Rh5Si3(s)": 0.055}}, {"dose": "SiHCl3", "gases_given_off_less_taken_up": {"SiHCl3(g)": -14, "SiCl2(g)": 14, "HCl(g)": 8.8, "H2(g)": 2.4}, "left_after_its_purge": {"Cl*": 5.1, "P*": 2.6, "F*": 0.19}, "change_in_solids": {"RhSi(s)": 0.25, "Rh5Si3(s)": -0.049}}, {"dose": "H2", "gases_given_off_less_taken_up": {"HCl(g)": 5.1, "H2(g)": -2.6, "HF(g)": 0.05, "PH3(g)": 0.016}, "left_after_its_purge": {"P*": 2.6, "F*": 0.14}, "change_in_solids": {}}]}, "simulated_window_up_to_400_°C": {"rev-vdW-DF2": "none", "r²SCAN+rVV10": "325 to 375 °C", "optB88-vdW": "none", "RPBE": "none", "agreement": "The functionals disagree on whether there is one.", "rev-vdW-DF2, if every adsorbate crowds every other": "none", "rev-vdW-DF2, if a metal atom can join or leave the film with one halogen, as at a kink": "none", "self-limited growth, without the window's other conditions": {"rev-vdW-DF2": "none", "r²SCAN+rVV10": "325 to 400 °C", "optB88-vdW": "300 to 400 °C", "RPBE": "none"}}}